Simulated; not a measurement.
{"formula": "ErSb", "space_group": "Fm-3m", "property": "Seebeck coefficient against doping and temperature", "of": {"carriers": "electrons"}, "method": {"name": "Boltzmann equation at a constant relaxation time, on r²SCAN's bands with spin–orbit coupling and without rVV10", "program": "VASP 6.6.1 and BoltzTraP2 26.3.1", "known_error": "In our tests on six undoped semimetals at 300 K, it had the wrong sign in four, and missed the measured coefficients by 9 to 177 μV/K. In later tests with our DFT code on ScAs and WSi₂, whose bands overlap by over 1 eV, it had the right signs, and missed their small coefficients by up to 7 μV/K. Our only test on a doped crystal whose bands overlap by over 0.1 eV in r²SCAN was Cu₃SbSe₄, which is really a semiconductor, and there it missed measured coefficients by up to 340 μV/K."}, "notes": ["The bands are VASP's, with its own PAW files, since our DFT code can't give spin–orbit coupling with the PAW files that we made to hold 4f in the core. So their gap without the coupling can differ from the ground state's.", "Each mass is that of one parabolic band with as many electrons and the same conductivity or Seebeck coefficient. Those are of the electrons alone, and count the undoped crystal's own among them.", "While one sign of carrier conducts, the coefficient depends on how the relaxation time changes with energy, and not on its length. The second set of values has scattering in proportion to the density of states, which in doped crystals missed measurements by more, nearly always falling short, and sometimes had the wrong sign. Among undoped semimetals it had the measured sign in CoSi, NbP, NbAs, TaAs and ScAs, but on r²SCAN's bands not in Fe₂VAl.", "Doping only moves the Fermi level in the static crystal's bands, which is crude at 10²¹ per cm³. Phonon drag and polarons are left out, and whether the crystal can be so doped or so heated isn't calculated.", "The remaining notes are on the crystal's structure and ground state.", "Er is calculated as trivalent, with its 4f electrons held in the core, so their moment and levels are left out. Its PAW file is pslibrary's, regenerated with an added f projector that was set by agreement with VASP.", "The ground state's values with spin–orbit coupling are our DFT code's without it, plus the changes that VASP finds in r²SCAN, since our DFT code can't add it with our PAW files that hold 4f electrons in the core."], "caution": "Some of these results are doubtful; see the notes after them.", "values": {"net_doping_per_cm3": [1e+18, 1e+19, 1e+20, 1e+21], "seebeck_coefficient_microvolt_per_K": {"300 K": [-7, -7, -7, -10], "600 K": [-13, -13, -14, -19], "900 K": [-18, -18, -20, -27]}, "seebeck_coefficient_with_scattering_by_density_of_states_microvolt_per_K": {"300 K": [-4, -4, -4, -2], "600 K": [-6, -6, -6, -4], "900 K": [-8, -8, -8, -7]}, "conductivity_over_relaxation_time_1e18_per_ohm_m_s": {"300 K": [120, 120, 120, 150], "600 K": [120, 120, 120, 150], "900 K": [120, 120, 120, 150]}, "undoped_seebeck_coefficient_microvolt_per_K": {"300 K": -7, "600 K": -13, "900 K": -18}, "undoped_seebeck_coefficient_with_scattering_by_density_of_states_microvolt_per_K": {"300 K": -4, "600 K": -6, "900 K": -8}, "undoped_conductivity_over_relaxation_time_1e18_per_ohm_m_s": {"300 K": 120, "600 K": 120, "900 K": 120}, "undoped_carriers_of_each_sign_per_cm3": {"300 K": 5e+20, "600 K": 5.2e+20, "900 K": 5.4e+20}, "fermi_level_above_the_conduction_band_bottom_eV": {"300 K": [0.43, 0.43, 0.45, 0.66], "600 K": [0.43, 0.43, 0.45, 0.66], "900 K": [0.42, 0.42, 0.45, 0.65]}, "conductivity_mass_in_electron_masses": {"300 K": [0.22, 0.22, 0.23, 0.28], "600 K": [0.23, 0.23, 0.23, 0.29], "900 K": [0.23, 0.23, 0.24, 0.29]}, "seebeck_mass_in_electron_masses": {"300 K": [0.52, 0.52, 0.53, 0.62], "600 K": [0.53, 0.53, 0.54, 0.63], "900 K": [0.54, 0.54, 0.55, 0.64]}, "highest_power_factor_over_relaxation_time_1e10_W_per_m_K2_s": {"300 K": 1.4, "600 K": 5.4, "900 K": 12}, "doping_at_that_power_factor_per_cm3": {"300 K": 1e+21, "600 K": 1e+21, "900 K": 1e+21}, "seebeck_coefficient_at_that_power_factor_microvolt_per_K": {"300 K": -10, "600 K": -19, "900 K": -27}, "overlap_of_these_bands_eV": 1.33}, "structure": {"cell": {"a": 6.107}, "sites": [["Er", "4a", 0, 0, 0], ["Sb", "4b", 0.5, 0.5, 0.5]], "relaxed_in": "r²SCAN+rVV10", "starting_structure": "a measured one from the Crystallography Open Database"}, "ground_state": {"method": "r²SCAN+rVV10", "program": "our DFT code", "energy_above_hull_meV_per_atom": 0, "magnetic_order_without_4f_moments": "none"}, "notes_on_the_results": {"notes": ["The undoped crystal's own electrons and holes change the coefficient by 10 μV/K or more up to 10²⁰ per cm³ at 300 K, up to 10²¹ at 600 K and up to 10²¹ at 900 K, and the second set's often at heavier doping and lower temperature too. Those values hang on the overlap, and on giving electrons and holes the same relaxation time. r²SCAN can close a real gap. In our DFT code and without spin–orbit coupling, HSE06 gives these bands no gap.", "The bands have an overlap of 1.33 eV, against an overlap of 1.04 eV without spin–orbit coupling. A narrow gap or an overlap can change much with the method, and these results with it. The 4f electrons of Er are held in the core. That leaves out their moments, which would scatter the carriers, and their levels, which may lie in the gap and trap them.", "Within 0.3 eV of their bottom, the conduction bands have minima at X (3 valleys). Valleys with a barrier of under 15 meV between them count as one.", "BoltzTraP2 interpolated the bands from 602 k-points that symmetry leaves distinct, and misses further points in and around the overlap by about 1 meV.", "If the real crystal has a gap, even HSE06 may leave it too narrow or closed, since the structure was relaxed without one, which can move the bonds that set it.", "The undoped values hang on the overlap, and the coefficient above all on the assumption that electrons and holes have the same relaxation time.", "The highest power factor is sought among the dopings of 10¹⁷ to 10²¹ per cm³ that give the coefficient the carriers' own sign, and leave the Fermi level within 0.5 eV of the overlap. At 300, 600 and 900 K it is still rising at one of those limits. At 300, 600 and 900 K its coefficient is under 100 μV/K in size, so the carriers' own conduction of heat would leave a poor thermoelectric."]}, "run_times": {"this_property": ["VASP, r²SCAN single point, 2 runs (2 atoms): 12 s (5×5×5 k-mesh, light settings) and 47 s (2,000 k-points) on 4 vCPUs (AMD EPYC).", "VASP, r²SCAN single point with band energies (2 atoms, 9×9×9 k-mesh, bands at 72 k-points): 82 s on 4 vCPUs (AMD EPYC).", "VASP, r²SCAN+SOC single point with band energies, 4 runs (2 atoms, 1,024 k-points): from 4.8 min (bands at 35 k-points) to 22 min (bands at 246 k-points) on 4 vCPUs (AMD EPYC), summing to 54 min.", "BoltzTraP2, band interpolation and Boltzmann transport (2 atoms, 8 bands, 602 irreducible k-points): 43 s on 4 vCPUs (AMD EPYC).", "BoltzTraP2, band interpolation and search for valleys (2 atoms, 8 bands, 602 irreducible k-points): 39 s on 4 vCPUs (AMD EPYC).", "Together these used 3.8 vCPU-hours."]}}